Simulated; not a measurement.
{"film": "amorphous In–Sn–Zn oxide (In:Sn:Zn = 3:1:2)", "defect": "one added H", "series": "Added H atoms in amorphous In–Sn–Zn oxide (In:Sn:Zn = 3:1:2), from site to site", "method": "Plane-wave PAW DFT in our DFT code, at the one k-point (¼, ¼, ¼) and at the film's own fixed lattice. r²SCAN found the structures, with the middle of a smooth cutoff at 330 eV in the searches and then at 540 eV. HSE06, DD-PBE0 and HISS are single points at those structures, at 510 eV. DD-PBE0 has 1/ε∞ = 0.251 of exact exchange, by the film's calculated ε∞, and HISS is a double range-separated hybrid. An even number of electrons was relaxed without spin, and then tested for a lower magnetic state in r²SCAN, but in the hybrids only at saddles with a narrow gap. \"HSE06, relaxed\" is no single point, but has each structure converged again in HSE06. At each charge DFT relaxed starting structures about the site, and for a full shell that stayed there a learned potential proposed more. The lowest form at the site was taken, which needn't be the lowest in the cell. Where hops were searched, it then settled, step by step, into any lower minimum that it reaches with its electrons kept, either over less than 0.2 eV or, if that minimum is no hop away, by a way no higher than its lowest hop. Values are for the settled form unless they say otherwise. H was searched throughout one sphere, of radius 3.5 Å about an O, so its forms lie at different places. At +1 it's a hydroxyl. At −1 it was searched as H⁻ on metal, and separately as a hydroxyl beside two electrons that metals trap within 4.2 Å of the H, and a level takes the lower of those in each method unless it says otherwise. That second search mostly began by drawing two metals together as the O between them made way, or by making room for a lone pair on any Sn, Sb or Ge. It had no learned potential, hops or settling, so how fast its form arises is unknown, and charge 0 wasn't started from it. A hop moves an O or H by over 1.5 Å to another site, or changes what an H is bonded to. It keeps any trapped electrons at every minimum and saddle on its way, and in r²SCAN has a barrier back of at least 0.15 eV. Its barrier is r²SCAN's highest saddle over the start, with no zero-point energy or correction for images. Where it has several, those within 0.1 eV of that one were tested too, and some lower ones, as where its prefactor is large. Its rate adds the waiting time over any of them that lengthens the wait by a quarter or more in some method. An untested one may still be the slowest. A rate is along that one way, and counts no time in any minimum but the start. A hop's end may fall further. A single hop may be undone, so these aren't the activation energies of diffusion. Climbing-image nudged elastic bands (NEBs) ran towards the likeliest neighbouring minima. A saddle was sought at each hump, and any that converged was relaxed down both sides, until saddles, or NEBs with no hump, joined the two ends, or a few rounds had run. The lowest hops found are given, with each sort of end in turn. Rates are from harmonic transition-state theory with quantum modes and no thermal expansion, times Skodje and Truhlar's tunnelling factor for a parabolic barrier. A prefactor is one saddle's rate divided by exp(−barrier/kT), so it includes the zero-point energy, which the barrier leaves out. Every method's rate has r²SCAN's prefactor, in which any other mode within 15 cm⁻¹ of zero counts as 15. The modes are the whole cell's, at the lower cutoff. Structures and charges are r²SCAN's. A metal counts as bonded to O and to H within 2.65 and 2.45 Å for In, 2.6 and 2.35 Å for Sn and 2.5 and 2.25 Å for Zn. A bond to O is broken or made if it passes that by 0.15 Å on both sides. Coordinates are in Å from the O, the vacant site, the H or the middle of two H.", "film's_making": "The film is modelled by 6 cubic and periodic cells of 145 atoms, with no surface and no hydrogen of their own. They're fully oxidised (In at +3, Sn at +4, Zn at +2), so no cation dopes them, and they have no carriers. A learned potential cooled each from a melt, at 30 K/ps from 1,900 to 700 K, at no pressure. Its cations began mixed at random, and cells so small can't show whether they would separate. r²SCAN relaxed the cells to zero pressure, though a cube keeps a shear stress, mostly of 1 to 2 GPa, and aged them: it put a vacancy (neutral, and +2) or a proton at each O, or a hydride beside each metal atom, relaxed, undid that and relaxed again, and kept forms that were over 0.04 eV lower with no O–O or metal–metal bond. A wider search can still find lower ones. A sputtered or ALD film isn't made so, and its structure may differ.", "known_errors": "A random sample of defects was repeated, across some tens of amorphous oxides of In or Sn with various other cations. At the same structures, 55 r²SCAN barriers differed in VASP by 0.04 eV (root mean square; 5% of their mean). Against the RPA at the same structures, 227 barriers differed by 14% of their mean in r²SCAN, 8% in HSE06, 7% in DD-PBE0 and 18% in HISS (root mean squares). On average r²SCAN's were 7% lower, and HISS's 7% higher. The following tests are of the same methods in amorphous In–Ga–Zn oxides, and not in this film. At 34 sites r²SCAN's search was repeated with twice the effort and another seed. Of their 50 lowest barriers, 37 stayed within 0.05 eV. The rest moved by a median of 24%, and three several-fold, mostly as the defect began in another form. At the full cutoff and with opposite finite differences, 12 hops' r²SCAN prefactors moved by 0.08 of a decade (root mean square; 20%), but the harmonic approximation itself wasn't tested. Converged again in cells eight times as large, in r²SCAN at the lower cutoff, 61 barriers moved by 0.10 eV (root mean square; 12% of their mean), and most where the defect rearranges the film widely. Nine more had saddles whose filled level lay over r²SCAN's conduction edge or within 0.3 eV of it, and at least four of those ionised. Even with their electrons kept at the defect, the nine fell by 25% on average (17% in HSE06 at those structures), and two by over 75%. ", "lab_check": "Nothing that this method gives for defects in this film has been checked against measurements. Against six measured amorphous oxides with Sn or Mg, HSE06's gaps were on average 31% too narrow, and HISS's and DD-PBE0's 12 and 15% off (root mean squares). What follows is of the same method in oxides of In, Ga and Zn alone. We found no measurement of single hops in a film, or of H⁻'s, so only H⁺'s long-range diffusion was tested. For H⁺ in crystalline In₂O₃, HSE06's diffusivity at 450 °C was 6 times the measured one, within our bar of 30 times, but its activation energy was 44% (0.21 eV) too high, which misses our bar of 25%. In amorphous InGaZnO₄, HSE06's diffusivity (a geometric mean of eight cells) was off from four measured ones by a factor of 12 (from the logarithms' root mean square), within the bar of 30, being about 12 times too low at 100 °C and 19 times too high at 400. Its activation energy was 54% (0.44 eV) over the slope through those four, which misses the bar of 25%, and the other methods' were 46 to 68% over. The search was widened after the first comparison, in which HSE06 had a factor of 14 and 61%. The four are from one study, by way of a later paper's figure, of films rich in H whose ratio we took to be 1:1:1, and don't lie on one line: deuterium's slope up to 200 °C is 0.89 eV, and H's from 300 °C is 1.29. In crystalline ZnO, where we set no bar as measured slopes disagree, HSE06's diffusivity at 300 °C was about 85 times two measured ones, which traps may lower. Models of films' anneals and transistors' drift that were built on like calculations have missed their tests against measurements.", "cell": {"atoms": "In30 Sn10 Zn20 O85", "side_Å": 12.31, "film's_density_g/cm³": 6.55}, "site": "cell 6, site 136, an O that was chosen at random, apart from its cell's others", "charges": [{"charge": "+1", "start": {"hydrogen_is": "a hydroxyl", "hydrogen": [{"nearest_O_Å": 0.977, "next_O_Å": 2.03, "between_those_O_Å": 2.93, "nearest_O's_metals": "Sn at 2.16 Å (6 O), In at 2.24 Å (6 O), In at 2.48 Å (6 O)", "Bader_charge_e": 0.61}]}, "search": "15 relaxations at neighbouring places, 43 NEBs and 47 saddles", "hops": [{"hop": "the proton moves to another O", "saddles_on_the_way": 1, "H_moves_Å": [1.6], "film's_change": {"furthest_move": "O by 0.53 Å", "move_over_0.5_Å": "1 O", "bonds_broken": "1 In–O"}, "saddle": {"its_unstable_mode_moves_most": "H", "hydrogen": [{"nearest_O_Å": 1.197, "next_O_Å": 1.3, "between_those_O_Å": 2.45, "nearest_O's_metals": "Sn at 2.04 Å (5 O), In at 2.24 Å (6 O), In at 2.58 Å (6 O)", "Bader_charge_e": 0.61}], "atoms_within_3.5_Å_of_the_moving_H_xyz": "H 0.00 0.00 0.00; O 0.82 0.51 -0.71; O -0.71 -0.98 0.48; In 0.92 -1.71 -1.00; O 1.66 0.43 2.09; Sn 0.19 1.95 -2.01; O -1.65 2.11 -1.06; Zn -1.46 2.36 0.89; O -0.78 -1.83 -2.15; In -2.42 -1.56 -0.86; In 3.09 0.51 0.52; O 2.80 -1.60 0.15; O -1.60 1.37 2.51; Sn -0.68 -2.91 1.48; Zn -2.73 -0.26 2.17", "imaginary_wavenumber_cm⁻¹": 1154}, "end": {"hydrogen_is": "a hydroxyl", "hydrogen": [{"nearest_O_Å": 0.985, "next_O_Å": 1.98, "between_those_O_Å": 2.76, "nearest_O's_metals": "Sn at 2.08 Å (5 O), In at 2.30 Å (6 O), In at 2.60 Å (6 O)", "Bader_charge_e": 0.61}]}, "end_over_the_start_eV": {"r²SCAN": 0.77, "HSE06": 0.75, "DD-PBE0": 0.75, "HISS": 0.79, "HSE06, relaxed": 0.75}, "barrier_eV": {"r²SCAN": 0.99, "HSE06": 0.97, "DD-PBE0": 0.98, "HISS": 1.05, "HSE06, relaxed": 0.96}, "barrier's_range_across_methods": {"eV": 0.09, "percent_of_their_mean": 9}, "zero-point_change_eV": -0.12, "rates": {"100 °C": {"prefactor_THz": 590.0, "log10_of_the_rate_per_second": {"r²SCAN": 1.4, "HSE06": 1.7, "DD-PBE0": 1.6, "HISS": 0.5, "HSE06, relaxed": 1.8}, "range_in_decades": 1.2, "H's_rate_over_D's": 4.6}, "250 °C": {"prefactor_THz": 160.0, "log10_of_the_rate_per_second": {"r²SCAN": 4.7, "HSE06": 4.9, "DD-PBE0": 4.8, "HISS": 4.1, "HSE06, relaxed": 4.9}, "range_in_decades": 0.9, "H's_rate_over_D's": 3.1}, "400 °C": {"prefactor_THz": 85.0, "log10_of_the_rate_per_second": {"r²SCAN": 6.5, "HSE06": 6.7, "DD-PBE0": 6.6, "HISS": 6.0, "HSE06, relaxed": 6.7}, "range_in_decades": 0.7, "H's_rate_over_D's": 2.4}}}, {"hop": "the proton moves to another O", "saddles_on_the_way": 1, "H_moves_Å": [1.34], "film's_change": {"furthest_move": "O by 0.60 Å", "move_over_0.5_Å": "1 O", "bonds_broken": "1 In–O"}, "saddle": {"its_unstable_mode_moves_most": "H", "hydrogen": [{"nearest_O_Å": 1.207, "next_O_Å": 1.3, "between_those_O_Å": 2.41, "nearest_O's_metals": "Sn at 2.06 Å (6 O), Zn at 2.15 Å (5 O), Sn at 2.20 Å (6 O)", "Bader_charge_e": 0.59}], "atoms_within_3.5_Å_of_the_moving_H_xyz": "H 0.00 0.00 0.00; O 0.56 -0.73 0.78; O -0.84 0.15 -0.98; Sn -1.02 -1.85 -0.28; O 1.52 1.87 0.42; O -2.22 -0.83 1.08; Sn 1.62 0.55 1.99; In 0.63 -0.22 -2.55; O 0.57 -2.17 -1.51; Zn 2.31 -1.62 -0.10; O 2.59 -0.24 -1.51; Zn -2.87 0.98 0.48; O -0.03 1.46 2.86; O -1.82 2.66 0.79; Zn -1.70 0.04 2.93; In 0.18 3.21 1.29", "imaginary_wavenumber_cm⁻¹": 1184}, "end": {"hydrogen_is": "a hydroxyl", "hydrogen": [{"nearest_O_Å": 0.99, "next_O_Å": 1.91, "between_those_O_Å": 2.69, "nearest_O's_metals": "Sn at 2.11 Å (6 O), Zn at 2.21 Å (5 O), Sn at 2.27 Å (6 O)", "Bader_charge_e": 0.6}]}, "end_over_the_start_eV": {"r²SCAN": 1.04, "HSE06": 0.99, "DD-PBE0": 0.99, "HISS": 1.01, "HSE06, relaxed": 0.99}, "barrier_eV": {"r²SCAN": 1.29, "HSE06": 1.27, "DD-PBE0": 1.28, "HISS": 1.35, "HSE06, relaxed": 1.27}, "barrier's_range_across_methods": {"eV": 0.08, "percent_of_their_mean": 6}, "zero-point_change_eV": -0.09, "rates": {"100 °C": {"prefactor_THz": 140.0, "log10_of_the_rate_per_second": {"r²SCAN": -3.3, "HSE06": -3.0, "DD-PBE0": -3.2, "HISS": -4.1, "HSE06, relaxed": -3.0}, "range_in_decades": 1.1, "H's_rate_over_D's": 5.1}, "250 °C": {"prefactor_THz": 39.0, "log10_of_the_rate_per_second": {"r²SCAN": 1.1, "HSE06": 1.3, "DD-PBE0": 1.2, "HISS": 0.6, "HSE06, relaxed": 1.4}, "range_in_decades": 0.8, "H's_rate_over_D's": 3.1}, "400 °C": {"prefactor_THz": 21.0, "log10_of_the_rate_per_second": {"r²SCAN": 3.6, "HSE06": 3.8, "DD-PBE0": 3.7, "HISS": 3.2, "HSE06, relaxed": 3.8}, "range_in_decades": 0.6, "H's_rate_over_D's": 2.5}}}, {"hop": "the proton moves to another O", "saddles_on_the_way": 1, "H_moves_Å": [2.99], "film's_change": {"furthest_move": "Zn by 0.73 Å", "move_over_0.5_Å": "1 Zn", "bonds_broken": "1 Zn–O", "bonds_made": "1 Zn–O"}, "saddle": {"its_unstable_mode_moves_most": "H", "hydrogen": [{"nearest_O_Å": 1.16, "next_O_Å": 1.31, "between_those_O_Å": 2.39, "nearest_O's_metals": "Zn at 2.06 Å (5 O), In at 2.19 Å (5 O), Sn at 2.21 Å (6 O)", "Bader_charge_e": 0.6}], "atoms_within_3.5_Å_of_the_moving_H_xyz": "H 0.00 0.00 0.00; O -0.43 -0.62 0.88; O 0.65 0.09 -1.13; Sn 0.86 -1.89 -0.41; Zn -1.71 1.46 0.37; O -2.44 0.47 -1.11; Zn -0.06 0.15 2.76; In -0.98 -0.33 -2.58; O -0.16 2.73 0.68; O 2.36 -1.32 0.94; O -0.61 -2.28 -1.72; O -1.66 1.29 2.34; In -1.59 -2.40 1.41; O 1.66 1.40 2.69; O 0.28 -3.34 0.92", "imaginary_wavenumber_cm⁻¹": 958}, "end": {"hydrogen_is": "a hydroxyl", "hydrogen": [{"nearest_O_Å": 1.004, "next_O_Å": 1.65, "between_those_O_Å": 2.66, "nearest_O's_metals": "In at 2.10 Å (5 O), Sn at 2.14 Å (6 O), Zn at 2.18 Å (5 O)", "Bader_charge_e": 0.61}]}, "end_over_the_start_eV": {"r²SCAN": 0.91, "HSE06": 0.92, "DD-PBE0": 0.92, "HISS": 0.93, "HSE06, relaxed": 0.91}, "barrier_eV": {"r²SCAN": 1.3, "HSE06": 1.34, "DD-PBE0": 1.35, "HISS": 1.46, "HSE06, relaxed": 1.33}, "barrier's_range_across_methods": {"eV": 0.16, "percent_of_their_mean": 12}, "zero-point_change_eV": -0.14, "rates": {"100 °C": {"prefactor_THz": 3200.0, "log10_of_the_rate_per_second": {"r²SCAN": -2.0, "HSE06": -2.6, "DD-PBE0": -2.7, "HISS": -4.2, "HSE06, relaxed": -2.5}, "range_in_decades": 2.2, "H's_rate_over_D's": 4.6}, "250 °C": {"prefactor_THz": 860.0, "log10_of_the_rate_per_second": {"r²SCAN": 2.4, "HSE06": 2.0, "DD-PBE0": 1.9, "HISS": 0.9, "HSE06, relaxed": 2.1}, "range_in_decades": 1.6, "H's_rate_over_D's": 2.9}, "400 °C": {"prefactor_THz": 450.0, "log10_of_the_rate_per_second": {"r²SCAN": 4.9, "HSE06": 4.6, "DD-PBE0": 4.6, "HISS": 3.7, "HSE06, relaxed": 4.7}, "range_in_decades": 1.2, "H's_rate_over_D's": 2.3}}}]}, {"charge": "−1", "start": {"hydrogen_is": "H on metal", "hydrogen": [{"nearest_O_Å": 2.466, "its_metals": "Sn at 1.80 Å (5 O), In at 2.07 Å (5 O)", "Bader_charge_e": -0.42}]}, "search": "22 relaxations at neighbouring places, 18 NEBs and 27 saddles", "hops": [{"hop": "from H on metal to a hydroxyl", "saddles_on_the_way": 1, "H_moves_Å": [1.44], "film's_change": {"furthest_move": "Sn by 0.51 Å", "move_over_0.5_Å": "1 Sn", "bonds_broken": "1 Sn–O", "bonds_made": "1 Zn–O"}, "saddle": {"its_unstable_mode_moves_most": "H", "hydrogen": [{"nearest_O_Å": 1.462, "its_metals": "Sn at 1.87 Å (5 O)", "Bader_charge_e": -0.08}], "atoms_within_3.5_Å_of_the_moving_H_xyz": "H 0.00 0.00 0.00; O 1.02 1.02 -0.25; Sn -0.12 -1.29 1.34; Zn 2.22 -0.10 -1.31; In -2.07 -0.30 -1.61; O 1.27 -0.26 2.45; O 0.94 -1.69 -1.99; O -1.47 1.73 -1.79; In 1.78 1.59 1.71; O -1.79 -0.30 2.34; In -0.15 2.93 -0.44; O 1.50 -2.52 0.86; O 0.04 2.72 1.72; O -1.50 -2.82 1.10; O -3.36 -0.49 0.09", "imaginary_wavenumber_cm⁻¹": 1124}, "end": {"hydrogen_is": "a hydroxyl", "hydrogen": [{"nearest_O_Å": 0.985, "next_O_Å": 2.61, "between_those_O_Å": 3.0, "nearest_O's_metals": "Zn at 2.01 Å (5 O), In at 2.31 Å (5 O), In at 2.36 Å (6 O)", "Bader_charge_e": 0.48}], "trapped_electrons": {"of_the_highest_filled_level": "Sn with 4 O has 22% (and gains 0.93 e), In with 5 O has 6% (and gains 0.17 e)", "closest_of_those_metals": "Sn–In at 3.22 Å, against 3.57 in the perfect film"}}, "end_over_the_start_eV": {"r²SCAN": -0.12, "HSE06": -0.25, "DD-PBE0": -0.24, "HISS": -0.16, "HSE06, relaxed": -0.24}, "barrier_eV": {"r²SCAN": 0.59, "HSE06": 0.58, "DD-PBE0": 0.6, "HISS": 0.72, "HSE06, relaxed": 0.58}, "barrier's_range_across_methods": {"eV": 0.13, "percent_of_their_mean": 22}, "zero-point_change_eV": -0.06, "rates": {"100 °C": {"prefactor_THz": 250.0, "log10_of_the_rate_per_second": {"HSE06": 6.5, "DD-PBE0": 6.3, "HISS": 4.7, "HSE06, relaxed": 6.5}, "range_in_decades": 1.8, "H's_rate_over_D's": 3.0}, "250 °C": {"prefactor_THz": 110.0, "log10_of_the_rate_per_second": {"HSE06": 8.4, "DD-PBE0": 8.3, "HISS": 7.1, "HSE06, relaxed": 8.4}, "range_in_decades": 1.3, "H's_rate_over_D's": 2.0}, "400 °C": {"prefactor_THz": 82.0, "log10_of_the_rate_per_second": {"HSE06": 9.5, "DD-PBE0": 9.4, "HISS": 8.5, "HSE06, relaxed": 9.5}, "range_in_decades": 1.0, "H's_rate_over_D's": 1.7}}, "notes": ["At the saddle, in r²SCAN, the highest filled level lies over the conduction edge or within 0.3 eV of it, so in a larger cell the band may take its electrons.", "At the end, in r²SCAN, the highest filled level lies over the conduction edge or within 0.3 eV of it, so in a larger cell the band may take its electrons."]}, {"hop": "H moves among the metals", "saddles_on_the_way": 2, "H_moves_Å": [2.81], "film's_change": {"furthest_move": "O by 1.71 Å", "move_over_0.5_Å": "5 O and 1 In", "bonds_broken": "4 In–O and 1 Zn–O", "bonds_made": "2 In–O, 1 Sn–O and 1 Zn–O"}, "saddle": {"its_unstable_mode_moves_most": "H", "hydrogen": [{"nearest_O_Å": 2.248, "its_metals": "In at 1.84 Å (5 O), In at 2.15 Å (5 O)", "Bader_charge_e": -0.43}], "atoms_within_3.5_Å_of_the_moving_H_xyz": "H 0.00 0.00 0.00; In -0.72 -0.71 -1.53; In 0.97 1.90 -0.28; O 2.24 -0.08 0.20; O -2.18 -1.02 0.16; O -0.20 1.38 -2.04; O -0.22 -0.65 2.41; Sn 1.47 -1.57 1.54; O 1.51 2.12 1.78; O -0.71 3.08 0.08; O 0.06 -3.00 1.04; In -0.25 1.71 2.77; In -3.07 0.67 0.91; Sn -1.75 -2.21 1.71; O -0.79 -2.86 -1.70"}, "end": {"hydrogen_is": "H on metal", "hydrogen": [{"nearest_O_Å": 2.522, "its_metals": "In at 1.88 Å (5 O), In at 2.03 Å (5 O), In at 2.36 Å (5 O)", "Bader_charge_e": -0.47}]}, "end_over_the_start_eV": {"r²SCAN": -0.01, "HSE06": -0.14, "DD-PBE0": -0.14, "HISS": -0.22, "HSE06, relaxed": -0.15}, "barrier_eV": {"r²SCAN": 1.01, "HSE06": 0.91, "DD-PBE0": 0.92, "HISS": 1.0, "HSE06, relaxed": 0.91}, "barrier's_range_across_methods": {"eV": 0.09, "percent_of_their_mean": 10}, "notes": ["It has no rates, as the start or the saddle has another imaginary mode, or the saddle none."]}]}], "note_on_the_runs": "A run of rough relaxations has up to four, with the time of all and the steps of the longest.", "run_times": ["rough r²SCAN relaxations of a search, in our DFT code, 10 runs (146 atoms): 170 to 1,746 s each on 4 vCPUs (AMD EPYC, Intel Xeon).", "rough r²SCAN bands, with their saddles and descents, in our DFT code, 61 runs (146 atoms): 227 to 5,399 s each on 4 vCPUs (AMD EPYC, Intel Xeon).", "r²SCAN saddle search and single point, in our DFT code, 5 runs (146 atoms): 164 to 664 s each on 8 vCPUs (AMD EPYC, Intel Xeon).", "single points in HSE06, DD-PBE0, HISS, with the search for lower states, in our DFT code, 10 runs (146 atoms): 35 to 94 s each on one H100.", "HSE06 saddle search and single point, in our DFT code, 5 runs (146 atoms): 28 to 33 s each on one H100.", "r²SCAN relaxation and single point, in our DFT code, 5 runs (146 atoms): 131 to 453 s each on 8 vCPUs (AMD EPYC, Intel Xeon).", "HSE06 relaxation and single point, in our DFT code, 5 runs (146 atoms): 20 to 32 s each on one H100.", "the whole cell's rough r²SCAN force constants, by finite differences, in our DFT code, 7 runs (146 atoms): 143 to 186 s each on one H100."]}